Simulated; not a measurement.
{"formula": "K3Sr(PO4)2", "space_group": "C2/m", "property": "effective masses", "method": {"name": "r²SCAN without spin–orbit coupling or phonons, as the bare bands' conductivity masses, averaged over each edge's carriers at 300 K", "program": "The DFT code and BoltzTraP2 26.3.1"}, "notes": ["A carrier's mass is the harmonic mean over directions.", "The distance to the next band is the least at one k-point, among the states within 0.1 eV of the edge.", "The moments are held in their order, which a real crystal may have lost at 300 K. Another order, even of nearly the same energy, can halve or double a heavy mass.", "Values are capped at 50 mₑ. A heavier mass is only rough, and the interpolation's noise can make it far too light.", "The remaining notes are on the crystal's structure and ground state.", "Where the moments lie on non-metals, the gap in r²SCAN can be far narrower than a hybrid functional's.", "r²SCAN can choose the wrong magnetic order, or give one to a crystal that really has none."], "caution": "Some of these results are doubtful; see the notes after them.", "structure": {"cell": {"a": 10.132, "b": 5.82, "c": 7.472, "beta": 96.3}, "sites": [["K", "2a", 0, 0, 0], ["K", "4i", 0.3306, 0, 0.3064], ["Sr", "2c", 0, 0, 0.5], ["P", "4i", 0.345, 0, 0.7663], ["O", "4i", 0.1923, 0, 0.7358], ["O", "4i", 0.3807, 0, 0.9747], ["O", "8j", 0.0991, 0.2842, 0.3169]], "relaxed_in": "r²SCAN", "starting_structure": "a calculated one from the Alexandria database"}, "values": {"electron_mass_mₑ": 32, "electron_masses_by_direction_mₑ": {"at 21° from [101]": 12, "along b": "over 50", "at 4° from [10−1]": "over 50"}, "electron_density_of_states_mass_mₑ": 14, "effective_density_of_conduction_states_at_300_K_per_cm3": 1.3e+21, "distance_to_the_next_conduction_band_of_its_spin_eV": 4.63, "hole_mass_mₑ": 15, "hole_masses_by_direction_mₑ": {"at 12° from [101]": 9.9, "along b": 15, "at 5° from [10−1]": 29}, "hole_density_of_states_mass_mₑ": 15, "effective_density_of_valence_states_at_300_K_per_cm3": 1.5e+21, "distance_to_the_next_valence_band_of_its_spin_eV": 0.0}, "ground_state": {"method": "r²SCAN", "program": "dft", "energy_above_hull_meV_per_atom": 69, "magnetic_order": "antiferromagnetic", "kind_of_order_is_decided_in_this_method": false}, "notes_on_the_results": {"notes": ["Electrons: 12.5 mₑ at 21° from [101], 92 along b and 620 at 4° from [10−1], with a harmonic mean of 32.4. Their density-of-states mass, with all bands and valleys, is 13.8 mₑ. At the edge's own wavevector, the next band of its spin lies 5.45 eV higher. Among the states within 0.1 eV of the edge, that vertical distance falls to about 4.63 eV.", "The gap of these bands, 1.13 eV, is well under HSE06's, 1.93, so their edges may be other states than the real ones, or have other shapes.", "The magnetic cell is twice as large as the crystal's primitive cell. That folds the bands, so the next band can be the same one, brought from another wavevector.", "The remaining notes are on the crystal's structure and ground state.", "The crystal's relaxation began in space group P-3m1 with 14 atoms in the primitive cell, and didn't keep that symmetry.", "The magnetic order is undecided, since the lowest states are too close to rank with confidence.", "The gap depends on the order: in r²SCAN and on the same k-points, another state, with a net moment of 1.0 μB per formula unit, has a gap that is 0.12 eV narrower."], "on_the_method": {"known_error": "We have no test on magnets or on bands as narrow as its electrons' and holes', whose masses depend strongly on the functional, and whose real carriers often hop as small polarons."}}, "run_times": {"this_property": ["r²SCAN single point with band energies, 6 runs (28 atoms, 192 k-points, spin-polarised): from 26 s (bands at 1 k-point) to 3.0 min (bands at 320 k-points) on 16 vCPUs (Intel Xeon), summing to 10 min.", "BoltzTraP2, band interpolation and Boltzmann transport (28 atoms, 22 bands, 254 irreducible k-points): 7 s on 4 vCPUs (AMD EPYC).", "Together these used 2.7 vCPU-hours."]}}